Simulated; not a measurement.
{"formula": "Ni3RhGe4", "space_group": "Pm", "property": "relaxed structure and formation energy", "method": {"name": "r²SCAN", "program": "dft", "known_error": "On alloys and other crystals with few anions or none in our tests, it missed measured formation enthalpies by 0.05 eV per atom and volumes by 1.5% on average. Its competing phases and elements may have used any of our builds. Put on one zero, their energies agreed within 0.13 meV per atom in nine of ten, but about one magnetic run in fifty ended in another state."}, "notes": ["A learned potential took the relaxation's first steps, and DFT finished it. No distortion of lower symmetry was looked for, except any that an order of spins or orbitals brings, so the crystal may be unstable against one.", "The hull is built from a list of measured and predicted phases of these elements, in the same method. Most of those were relaxed by a learned potential and then loosely by DFT, which in a few left the potential's cell as it was.", "In our tests the cohesive energies of 22 transition metals missed by 0.4 eV per atom on average, and a compound carries its elements' errors in proportion.", "The states at the Fermi level are averaged over about 0.1 eV.", "A label such as Ni1 counts that element's sites, in the structure's order.", "The formation energy is relative to ferromagnetic fcc Ni, fcc Rh and diamond Ge.", "Our list of phases has no other structure of this formula, so none was compared."], "values": {"formation_energy_eV_per_atom": -0.34, "energy_above_hull_meV_per_atom": 0, "cohesive_energy_eV_per_atom": 4.7, "band_gap_eV": 0.0, "states_at_fermi_level_per_eV_per_atom": 0.27, "unenhanced_sommerfeld_coefficient_mJ_per_K2_per_mol_of_atoms": 0.65, "density_g_per_cm3": 8.57, "volume_Å3_per_atom": 13.8, "magnetic_order": "none", "dimensions_of_bonding": 3, "is_polar": true, "nearest_neighbours_Å": {"Ni–Ge": 2.32, "Rh–Ge": 2.39}, "neighbours": {"Ni1 and Ni3": "6 Ge at 2.35 to 2.59 Å, 2 Ni at 2.75 to 2.87 Å and 2 Rh at 2.79 to 2.88 Å", "Ni2": "6 Ge at 2.32 to 2.48 Å and 4 Ni (1 at 2.75, 1 at 2.81 and 2 at 2.87 Å)", "Rh": "6 Ge at 2.39 to 2.56 Å and 4 Ni (1 at 2.79, 1 at 2.80 and 2 at 2.88 Å)", "Ge1": "4 Ni (1 at 2.38, 2 at 2.42 and 1 at 2.48 Å), 2 Rh at 2.50 Å and 2 Ge at 2.82 Å", "Ge2": "4 Ni (1 at 2.32, 2 at 2.46 and 1 at 2.48 Å) and 2 Rh at 2.46 Å", "Ge3": "5 Ni (1 at 2.35, 2 at 2.39 and 2 at 2.46 Å) and 1 Rh at 2.56 Å", "Ge4": "5 Ni (2 at 2.38, 2 at 2.48 and 1 at 2.59 Å), 1 Rh at 2.39 Å and 2 Ge at 2.82 Å"}, "shortest_distances_of_other_pairs_Å": {"Rh–Rh": 3.41}, "lowest_mixture_of_other_formulas": [{"formula": "NiGe", "space_group": "Pnma", "share_of_atoms": 0.5, "formation_energy_eV_per_atom": -0.263, "structure_is_from": "the Materials Project"}, {"formula": "NiRhGe2", "space_group": "Pmc2_1", "share_of_atoms": 0.5, "formation_energy_eV_per_atom": -0.414, "structure_is_from": "OQMD"}], "energy_above_that_mixture_meV_per_atom": -1}, "structure": {"cell": {"a": 5.405, "b": 3.414, "c": 5.981, "beta": 90}, "sites": [["Ni", "1a", 0, 0, 0], ["Ni", "1a", 0.4945, 0, 0.8931], ["Ni", "1b", 0.5049, 0.5, 0.5072], ["Rh", "1b", 0.0038, 0.5, 0.3881], ["Ge", "1a", 0.3174, 0, 0.275], ["Ge", "1a", 0.8054, 0, 0.6251], ["Ge", "1b", 0.1924, 0.5, 0.7808], ["Ge", "1b", 0.69, 0.5, 0.1074]], "relaxed_in": "r²SCAN", "before_relaxation": {"source": "a calculated one from the Open Quantum Materials Database", "space_group": "Pm", "cell": {"a": 5.516, "b": 3.398, "c": 6.053, "beta": 90.03}, "sites": [["Ni", "1a", 0, 0, 0], ["Ni", "1a", 0.4941, 0, 0.8902], ["Ni", "1b", 0.5051, 0.5, 0.5086], ["Rh", "1b", 0.0041, 0.5, 0.3859], ["Ge", "1a", 0.3177, 0, 0.2722], ["Ge", "1a", 0.8049, 0, 0.6265], ["Ge", "1b", 0.1921, 0.5, 0.7775], ["Ge", "1b", 0.6904, 0.5, 0.1083]]}}, "notes_on_the_results": {"notes": ["The relaxed crystal is itself among the listed phases, one from OQMD.", "No lower state came from starting with parallel spins."]}, "run_times": {"relaxation_and_ground_state": ["The learned potential PET-OMat, first guess at the structure, which DFT may not use (8 atoms): 7 s on 4 vCPUs (AMD EPYC).", "r²SCAN single point, 4 runs (8 atoms): from 10 s (294 k-points, light settings) to 19 s (294 k-points, spin-polarised, light settings) on 4 vCPUs (AMD EPYC), summing to 58 s.", "r²SCAN single point (8 atoms, 770 k-points): 14 s on 16 vCPUs (Intel Xeon).", "r²SCAN relaxation, 2 runs (8 atoms, 6 steps): 36 s (320 k-points) and 40 s (770 k-points) on 4 vCPUs.", "r²SCAN single point with band energies (8 atoms, 400 k-points, bands at 496 k-points): 47 s on 4 vCPUs (Intel Xeon 6975P-C).", "Together these used 16 vCPU-minutes."]}}